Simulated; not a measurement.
{"formula": "La2Pt2Cu", "space_group": "Immm", "property": "relaxed structure and formation energy", "method": {"name": "r²SCAN", "program": "our DFT code", "known_error": "On alloys and other crystals with few anions or none in our tests, it missed measured formation enthalpies by 0.05 eV per atom and volumes by 1.5% on average. Its competing phases and elements may have used any of our builds. Put on one zero, their energies agreed within 0.13 meV per atom in nine of ten, but about one magnetic run in fifty ended in another state."}, "notes": ["A learned potential took the relaxation's first steps, and DFT finished it. No distortion of lower symmetry was looked for, except any that an order of spins or orbitals brings, so the crystal may be unstable against one.", "The values with spin–orbit coupling rest on a further run, with no atom moved. All the others leave it out. In our tests on six compounds, our DFT code and VASP differed by 0.01 eV per atom on average in the coupling's effect on the formation energy.", "The hull is built from a list of measured and predicted phases of these elements, in the same method. Most of those were relaxed by a learned potential and then loosely by DFT, which in a few left the potential's cell as it was.", "In our tests the cohesive energies of 22 transition metals missed by 0.4 eV per atom on average, and a compound carries its elements' errors in proportion.", "The states at the Fermi level are averaged over about 0.1 eV.", "The formation energy is relative to double hcp La, fcc Pt and fcc Cu.", "Our list of phases has no other structure of this formula, so none was compared."], "values": {"formation_energy_eV_per_atom": -0.92, "energy_above_hull_meV_per_atom": 99, "cohesive_energy_eV_per_atom": 5.54, "band_gap_eV": 0.0, "states_at_fermi_level_per_eV_per_atom": 0.72, "unenhanced_sommerfeld_coefficient_mJ_per_K2_per_mol_of_atoms": 1.7, "density_g_per_cm3": 10.92, "volume_Å3_per_atom": 22.25, "magnetic_order": "none", "formation_energy_with_spin_orbit_eV_per_atom": -0.903, "band_gap_with_spin_orbit_eV": 0.0, "states_at_fermi_level_with_spin_orbit_per_eV_per_atom": 0.76, "dimensions_of_bonding": 3, "is_polar": false, "nearest_neighbours_Å": {"Pt–Cu": 2.67, "La–Pt": 3.01}, "neighbours": {"La": "6 Pt (2 at 3.01 and 4 at 3.15 Å), 4 Cu (2 at 3.29 and 2 at 3.49 Å) and 5 La (1 at 3.30 and 4 at 3.78 Å)", "Pt": "2 Cu at 2.67 Å, 2 Pt at 2.83 and 2.87 Å and 6 La (2 at 3.01 and 4 at 3.15 Å)", "Cu": "4 Pt at 2.67 Å and 8 La (4 at 3.29 and 4 at 3.49 Å) [icosahedron]"}, "lowest_mixture_of_other_formulas": [{"formula": "LaPt", "space_group": "Cmcm", "share_of_atoms": 0.8, "formation_energy_eV_per_atom": -1.273, "structure_is_from": "the Materials Project"}, {"formula": "Cu", "share_of_atoms": 0.2}], "energy_above_that_mixture_meV_per_atom": 99}, "structure": {"cell": {"a": 4.527, "b": 5.699, "c": 8.623}, "sites": [["La", "4i", 0, 0, 0.3084], ["Pt", "4g", 0, 0.2486, 0], ["Cu", "2b", 0, 0.5, 0.5]], "relaxed_in": "r²SCAN", "before_relaxation": {"source": "a calculated one from the Alexandria database", "space_group": "Immm", "cell": {"a": 4.542, "b": 5.737, "c": 8.667}, "sites": [["La", "4i", 0, 0, 0.3065], ["Pt", "4g", 0, 0.2515, 0], ["Cu", "2b", 0, 0.5, 0.5]]}}, "notes_on_the_results": {"notes": ["No lower state came from starting with parallel or opposed spins."]}, "run_times": {"relaxation_and_ground_state": ["The learned potential PET-MAD, first guess at the structure, which DFT may not use (5 atoms): 13 s on 4 vCPUs (Intel Xeon).", "Our DFT code, r²SCAN single point, 9 runs: from 5 s (5 atoms, 75 k-points, spin-polarised) to 18 s (10 atoms, 144 k-points, spin-polarised, light settings) on 4 vCPUs, summing to 1.9 min.", "Our DFT code, r²SCAN single point, 2 runs (10 atoms, 144 k-points, spin-polarised, light settings): 6 to 22 s each on 16 vCPUs.", "Our DFT code, r²SCAN relaxation (5 atoms, 432 k-points, 6 steps): 18 s on 4 vCPUs (AMD EPYC).", "Our DFT code, r²SCAN single point with band energies (5 atoms, 576 k-points, bands at 322 k-points): 5 s on 16 vCPUs (AMD EPYC).", "Our DFT code, r²SCAN single point with density of states (5 atoms, 256 k-points, 2,048-point k-mesh for the density of states): 13 s on 4 vCPUs (AMD EPYC).", "Our DFT code, r²SCAN+SOC single point with density of states (5 atoms, 256 k-points, 2,048-point k-mesh for the density of states): 29 s on 16 vCPUs (Intel Xeon).", "Together these used 27 vCPU-minutes."]}}